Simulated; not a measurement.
{"formula": "BaAuInGa2", "space_group": "Imm2", "property": "relaxed structure and formation energy", "method": {"name": "r²SCAN", "program": "our DFT code", "known_error": "On alloys and other crystals with few anions or none in our tests, it missed measured formation enthalpies by 0.05 eV per atom and volumes by 1.5% on average. Its competing phases and elements may have used any of our builds. Put on one zero, their energies agreed within 0.13 meV per atom in nine of ten, but about one magnetic run in fifty ended in another state."}, "notes": ["A learned potential took the relaxation's first steps, and DFT finished it. No distortion of lower symmetry was looked for, except any that an order of spins or orbitals brings, so the crystal may be unstable against one.", "The values with spin–orbit coupling rest on a further run, with no atom moved. All the others leave it out. In our tests on six compounds, our DFT code and VASP differed by 0.01 eV per atom on average in the coupling's effect on the formation energy.", "The hull is built from a list of measured and predicted phases of these elements, in the same method. Most of those were relaxed by a learned potential and then loosely by DFT, which in a few left the potential's cell as it was.", "In our tests the cohesive energies of 22 transition metals missed by 0.4 eV per atom on average, and a compound carries its elements' errors in proportion.", "The states at the Fermi level are averaged over about 0.1 eV.", "A label such as Ga1 counts that element's sites, in the structure's order.", "The formation energy is relative to bcc Ba, fcc Au, tetragonal In and α-Ga.", "Our list of phases has no other structure of this formula, so none was compared."], "structure": {"cell": {"a": 4.588, "b": 4.624, "c": 11.459}, "sites": [["Ba", "2a", 0, 0, 0], ["Au", "2a", 0, 0, 0.3802], ["In", "2b", 0, 0.5, 0.2463], ["Ga", "2a", 0, 0, 0.6083], ["Ga", "2b", 0, 0.5, 0.7502]], "relaxed_in": "r²SCAN", "before_relaxation": {"source": "a calculated one from the Alexandria database", "space_group": "Imm2", "cell": {"a": 4.666, "b": 4.723, "c": 11.436}, "sites": [["Ba", "2a", 0, 0, 0], ["Au", "2a", 0, 0, 0.3779], ["In", "2b", 0, 0.5, 0.2451], ["Ga", "2a", 0, 0, 0.607], ["Ga", "2b", 0, 0.5, 0.7489]]}}, "values": {"formation_energy_eV_per_atom": -0.583, "energy_above_hull_meV_per_atom": 24, "cohesive_energy_eV_per_atom": 3.29, "band_gap_eV": 0.0, "states_at_fermi_level_per_eV_per_atom": 0.39, "unenhanced_sommerfeld_coefficient_mJ_per_K2_per_mol_of_atoms": 0.93, "density_g_per_cm3": 8.04, "volume_Å3_per_atom": 24.31, "magnetic_order": "none", "formation_energy_with_spin_orbit_eV_per_atom": -0.594, "band_gap_with_spin_orbit_eV": 0.0, "states_at_fermi_level_with_spin_orbit_per_eV_per_atom": 0.4, "dimensions_of_bonding": 3, "is_polar": true, "nearest_neighbours_Å": {"Au–Ga": 2.61, "Au–In": 2.78, "Ba–Ga": 3.49}, "neighbours": {"Ba": "8 Ga (4 at 3.49, 2 at 3.67 and 2 at 3.68 Å), 4 Au at 3.53 Å and 4 In (2 at 3.65 and 2 at 3.70 Å)", "Au": "3 Ga (1 at 2.61 and 2 at 2.74 Å), 2 In at 2.78 Å and 4 Ba at 3.53 Å", "In": "2 Au at 2.78 Å, 6 Ga (2 at 2.79 and 4 at 3.26 Å) and 4 Ba (2 at 3.65 and 2 at 3.70 Å) [distorted cuboctahedron]", "Ga1": "1 Au at 2.61 Å, 2 In at 2.79 Å, 2 Ga at 2.83 Å and 4 Ba at 3.49 Å", "Ga2": "2 Au at 2.74 Å, 2 Ga at 2.83 Å, 4 In at 3.26 Å and 4 Ba (2 at 3.67 and 2 at 3.68 Å) [distorted cuboctahedron]"}, "lowest_mixture_of_other_formulas": [{"formula": "BaAuGa3", "space_group": "Cmcm", "share_of_atoms": 0.5, "formation_energy_eV_per_atom": -0.594, "structure_is_by_analogy": true}, {"formula": "BaAuIn2Ga", "space_group": "I4mm", "share_of_atoms": 0.5, "formation_energy_eV_per_atom": -0.621, "structure_is_by_analogy": true}], "energy_above_that_mixture_meV_per_atom": 24}, "notes_on_the_results": {"notes": ["No moments survive from a start with parallel spins."]}, "run_times": {"relaxation_and_ground_state": ["The learned potential PET-MAD, first guess at the structure, which DFT may not use (5 atoms): 16 s on 4 vCPUs (AMD EPYC).", "Our DFT code, r²SCAN single point, 4 runs (5 atoms): from 11 s (243 k-points, light settings) to 23 s (864 k-points) on 4 vCPUs (AMD EPYC), summing to 64 s.", "Our DFT code, r²SCAN relaxation (5 atoms, 320 k-points, 6 steps): 32 s on 4 vCPUs (AMD EPYC).", "Our DFT code, r²SCAN relaxation (5 atoms, 864 k-points, 4 steps): 16 s on 16 vCPUs (AMD EPYC).", "Our DFT code, r²SCAN single point with band energies (5 atoms, 432 k-points, bands at 258 k-points): 46 s on 4 vCPUs (AMD EPYC).", "Our DFT code, r²SCAN single point with density of states (5 atoms, 147 k-points, 1,176-point k-mesh for the density of states): 28 s on 4 vCPUs (AMD EPYC).", "Our DFT code, r²SCAN+SOC single point with density of states (5 atoms, 147 k-points, 1,176-point k-mesh for the density of states): 25 s on 16 vCPUs (AMD EPYC).", "Together these used 23 vCPU-minutes."]}}